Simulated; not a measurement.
{"formula": "C18H16Cl2N4Pd", "space_group": "P-1", "property": "relaxed structure and formation energy", "method": {"name": "r²SCAN+rVV10", "program": "dft", "known_error": "On molecular and organic crystals with hydrogen in our tests, none with a Hubbard U, it put 14 formation energies 0.1 eV per atom below their measured enthalpies, and made volumes 5% too small, on average. Its competing phases and elements may have used any of our builds. Put on one zero, their energies agreed within 0.13 meV per atom in nine of ten, but about one magnetic run in fifty ended in another state."}, "notes": ["The hull is built from a list of measured and predicted phases of these elements, in the same method. Most of those were relaxed by a learned potential and then loosely by DFT, which in a few left the potential's cell as it was.", "In our tests the cohesive energies of 22 transition metals missed by 0.4 eV per atom on average, and a compound carries its elements' errors in proportion.", "The formation energy leaves out zero-point energy, which matters with so much hydrogen.", "The cohesive energy is relative to free atoms, and not to free molecules.", "An organic compound can lie far above the hull and still keep, since its bonds change only over high barriers.", "The groups are judged by their atoms' distances, and leave out bonds to metals.", "A label such as N1 counts that element's sites, in the structure's order.", "The formation energy is relative to N₂ molecules, H₂ molecules, fcc Pd (ferromagnetic in r²SCAN+rVV10, unlike the real metal; the moments lower that metal by about 10 meV per Pd atom), graphite and Cl₂ molecules.", "Our list of phases has no other structure of this formula, so none was compared.", "In a crystal of molecules, the gap in r²SCAN+rVV10 was typically 35 to 45% narrower than by G₀W₀ in our tests."], "values": {"formation_energy_eV_per_atom": -0.069, "energy_above_hull_meV_per_atom": 224, "cohesive_energy_eV_per_atom": 5.01, "band_gap_eV": 2.76, "gap_is_direct": false, "least_direct_gap_eV": 2.79, "density_g_per_cm3": 1.86, "volume_Å3_per_atom": 10.15, "magnetic_order": "none", "covalent_groups_of_non_metals_per_formula_unit": {"C9H8N2": 2}, "dimensions_of_bonding": 0, "is_polar": false, "nearest_neighbours_Å": {"H–C": 1.07, "N–C": 1.32, "C–C": 1.36, "N–Pd": 2.01, "Pd–Cl": 2.31}, "neighbours": {"N1": "2 C at 1.32 and 1.37 Å (107° apart) and 1 Pd at 2.01 Å", "N2": "3 C (1 at 1.35, 1 at 1.38 and 1 at 1.42 Å)", "H1, H2, H3, H4, H5, H6, H7 and H8": "1 C at 1.07 to 1.09 Å", "Pd": "2 N at 2.01 Å (180° apart) and 2 Cl at 2.31 Å [PdN₂Cl₂ square]", "C1": "1 H at 1.08 Å and 2 N at 1.32 and 1.35 Å (N–C–N 110°)", "C2, C4, C6, C8 and C9": "1 H at 1.08 to 1.09 Å and 2 C at 1.39 Å (C–C–C 119 to 121°)", "C3 and C5": "1 H at 1.07 to 1.08 Å, 1 C at 1.36 Å and 1 N at 1.37 to 1.38 Å (C–C–N 106 to 109°)", "C7": "2 C at 1.39 Å and 1 N at 1.42 Å", "Cl": "1 Pd at 2.31 Å"}, "lowest_mixture_of_other_formulas": [{"formula": "C", "share_of_atoms": 0.427}, {"formula": "NH4Cl", "space_group": "P-43m", "share_of_atoms": 0.293, "formation_energy_eV_per_atom": -0.706, "structure_is_from": "the Materials Project"}, {"formula": "NH3", "space_group": "P2_13", "share_of_atoms": 0.195, "formation_energy_eV_per_atom": -0.365, "structure_is_from": "the Materials Project"}, {"formula": "CH4", "space_group": "I-43m", "share_of_atoms": 0.061, "formation_energy_eV_per_atom": -0.258, "structure_is_from": "the Materials Project"}, {"formula": "Pd", "share_of_atoms": 0.024}], "energy_above_that_mixture_meV_per_atom": 224}, "measured": ["Measured at 100 K: a = 7.087 Å, b = 7.801 Å, c = 9.473 Å, α = 106.66°, β = 99.13° and γ = 115.38° (Inorganica Chimica Acta 393, 107, 2012; COD 1512695). The relaxed volume is 2.9% smaller. In the measured cell, the relaxed fractional coordinates put every atom but H within 0.05 Å of its measured place, and every H within 0.20 Å. A measured place of H is often rough, above all where it was found with X-rays, which hardly see H and put it too near the atom that it is bonded to.", "Measured: volume 10.83 Å³/atom (293 K, diffraction).", "Measured: volume 10.46 Å³/atom (100 K, diffraction)."], "structure": {"cell": {"a": 7.019, "b": 7.688, "c": 9.459, "alpha": 106.61, "beta": 99.63, "gamma": 115.42}, "sites": [["N", "2i", 0.1614, 0.8729, 0.8918], ["N", "2i", 0.3161, 0.7833, 0.7231], ["H", "2i", 0.0449, 0.6443, 0.4366], ["H", "2i", 0.1394, 0.9452, 0.6895], ["H", "2i", 0.141, 0.5833, 0.1949], ["H", "2i", 0.1898, 0.2141, 0.5376], ["H", "2i", 0.2625, 0.7545, 0.0515], ["H", "2i", 0.286, 0.1523, 0.2929], ["H", "2i", 0.463, 0.646, 0.8412], ["H", "2i", 0.4743, 0.3434, 0.7925], ["Pd", "1a", 0, 0, 0], ["C", "2i", 0.193, 0.8742, 0.758], ["C", "2i", 0.2129, 0.6768, 0.4418], ["C", "2i", 0.2664, 0.7772, 0.9448], ["C", "2i", 0.2678, 0.6427, 0.3062], ["C", "2i", 0.3646, 0.7215, 0.8412], ["C", "2i", 0.3576, 0.2456, 0.5427], ["C", "2i", 0.3742, 0.7493, 0.5848], ["C", "2i", 0.4104, 0.2118, 0.4059], ["C", "2i", 0.4826, 0.6819, 0.3135], ["Cl", "2i", 0.139, 0.2689, 0.9157]], "relaxed_in": "r²SCAN+rVV10", "before_relaxation": {"source": "a measured one from the Crystallography Open Database", "space_group": "P-1", "cell": {"a": 7.087, "b": 7.801, "c": 9.473, "alpha": 106.66, "beta": 99.13, "gamma": 115.38}, "sites": [["N", "2i", 0.1615, 0.8755, 0.8932], ["N", "2i", 0.315, 0.7852, 0.7243], ["H", "2i", 0.0694, 0.651, 0.4395], ["H", "2i", 0.1439, 0.9352, 0.6992], ["H", "2i", 0.1611, 0.5913, 0.2103], ["H", "2i", 0.2171, 0.2203, 0.5387], ["H", "2i", 0.2642, 0.7533, 0.0375], ["H", "2i", 0.3061, 0.159, 0.3084], ["H", "2i", 0.4417, 0.6534, 0.8482], ["H", "2i", 0.4808, 0.3429, 0.7781], ["Pd", "1a", 0, 0, 0], ["C", "2i", 0.1958, 0.8772, 0.7605], ["C", "2i", 0.2144, 0.6771, 0.4436], ["C", "2i", 0.2627, 0.7777, 0.9448], ["C", "2i", 0.269, 0.6419, 0.3079], ["C", "2i", 0.3597, 0.722, 0.8414], ["C", "2i", 0.362, 0.2461, 0.5428], ["C", "2i", 0.3731, 0.7508, 0.5855], ["C", "2i", 0.4141, 0.2098, 0.4059], ["C", "2i", 0.4814, 0.6807, 0.3147], ["Cl", "2i", 0.1358, 0.2619, 0.9144]]}}, "notes_on_the_results": {"notes": ["DFT reaches this structure both by itself and after a learned potential has taken the relaxation's first steps. No distortion of lower symmetry was looked for, except any that an order of spins or orbitals brings, so the crystal may be unstable against one.", "The strongest bonds, judged by their lengths, form separate PdC₁₈N₄H₁₆Cl₂ groups, and the shortest contact between those is H–H at 2.18 Å. Between atoms other than H it is C–C at 3.28 Å.", "No moments survive from a start with parallel spins.", "The band gap is indirect, from the zone-boundary point k = (0.5, 0, 0) to Γ. The least direct gap lies at the zone-boundary point k = (0.5, 0, 0). Here k is in the reciprocal axes of the conventional cell."]}, "run_times": {"relaxation_and_ground_state": ["The learned potential PET-MAD, first guess at the structure, which DFT may not use (41 atoms): 2.5 min on 4 vCPUs (AMD EPYC).", "r²SCAN+rVV10 single point, 2 runs (41 atoms, spin-polarised): 12 s (24 k-points) and 14 s (36 k-points) on 16 vCPUs (AMD EPYC).", "r²SCAN+rVV10 relaxation, 4 runs (41 atoms): from 16 s (36 k-points, 2 steps) to 19 s (100 k-points, 2 steps) on 16 vCPUs (AMD EPYC), summing to 68 s.", "r²SCAN+rVV10 single point with band energies, 2 runs (41 atoms, 36 k-points): 12 s (bands at 24 k-points) and 14 s (bands at 77 k-points) on 16 vCPUs (AMD EPYC).", "Together these used 42 vCPU-minutes."]}}